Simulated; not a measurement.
{"formula": "CuAlSe2", "space_group": "I-42d", "property": "a calculation that gave no result", "of": "the paramagnet's gap, local moments and mass enhancement, from its d electrons' repulsion", "method": {"name": "DFT+DMFT, starting from the crystal as relaxed in r²SCAN", "program": "Quantum ESPRESSO 7.5", "settings": {"double_counting": "fixed", "bands": "pbesol", "kelvin": 600, "anion_u": true}, "in_general": "Dynamical mean-field theory solves open d shells' density–density repulsion by quantum Monte Carlo, without magnetic order, spin–orbit coupling or correlations between atoms. It starts from DFT, with a fixed U lowering anions' p levels. U is from linear response (±0.5 eV), and J 70% of the atom's. Gaps are mostly within 1 eV of measurement (Fe₂O₃'s is nearly doubled), γ within about threefold. Some Mott insulators stay metallic. This calculation starts from PBEsol's bands. In our tests its gaps on r²SCAN's and PBEsol's bands differed by up to about 0.8 eV, either way. On r²SCAN's its γ was lower in 9 of 10 metals, typically by 15%, and so further below measurement in 8. On r²SCAN's bands over a third of the high-spin oxides of Mn, Fe and Co didn't settle, and so got no values. On PBEsol's, the fluoride MnF₂'s gap is 2 to 4 eV too narrow. Quantum ESPRESSO gives the bands and U. TRIQS gives the orbitals and lattice sums, and w2dynamics the Monte Carlo, which TRIQS repeats. Our own scripts run the loop, fit the self-energy, and derive gaps, masses and γ."}, "notes": ["Its times may leave out other runs that it had begun."], "structure": {"cell": {"a": 5.595, "c": 11.049}, "sites": [["Cu", "4a", 0, 0, 0], ["Al", "4b", 0, 0, 0.5], ["Se", "8d", 0.2526, 0.25, 0.125]], "relaxed_in": "r²SCAN", "starting_structure": "a measured one from the Crystallography Open Database"}, "notes_on_the_results": {"notes": ["In PBEsol without spin, the d shell of Cu has under 0.25 states in the nearest 1.5 eV of the filled bands or of the empty ones. That is this method's cut-off, so it finds no open shell to correlate."]}, "run_times": {"this_calculation": ["Quantum ESPRESSO, PBEsol ground state with its orbital projections (8 atoms): 29 s on 16 vCPUs (AMD EPYC)."]}}